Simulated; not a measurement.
{"step": "AlH2(N(CH3)3)* → AlH(N(CH3)3)* + H*", "face": "Ni₂Al₃(10-11)", "about": "Part of a network of reactions for the thermal atomic layer deposition of Ni2Al3 on itself. The slab was cut from the crystal at rev-vdW-DF2's lattice (a = 4.023, c = 4.895 Å), and is 8.5 Å thick, with its lowest 56% of atoms held and Al outermost. In rev-vdW-DF2 it had the lowest surface energy of 27 endings of 9 low-index faces that aren't polar, each in its smallest cell, at chemical potentials midway between those of the film's equilibria with its two neighbouring solids. In rev-vdW-DF2's tests of this slab with Cl, CO and an adatom, a finer k-mesh than the energies' moved an energy of adsorption by up to 0.01 eV (0.9%), a wider cell (where the site was the same) by 0.01 eV (0.9%), and more held layers by 0.04 eV (2.9%), where the percentages are of those energies' mean size.", "method": "Plane-wave PAW DFT in our DFT code. rev-vdW-DF2 made the structures and vibrations, from starts that learned potentials proposed, and r²SCAN+rVV10, optB88-vdW and RPBE are single points on those structures. optB88-vdW is close kin to rev-vdW-DF2, so their agreement shows little, and RPBE has no dispersion, so it binds large fragments too weakly. A star marks what is adsorbed. Each fragment is alone in its cell on a clean face, where a film that grows is crowded and rough. Energies are electronic, with no zero-point energy unless they say so. The slab is Al60Ni30, with its lowest 50 atoms held, in a cell of 1.21 nm² by 27.5 Å, with a dipole correction. Its k-mesh is 2×2 shifted for structures and 3×3 for energies, which are extrapolated from a Gaussian smearing of 0.2 eV. Each energy had a search for lower electronic states. rev-vdW-DF2's also tested for a magnet, and the other methods have spin only where it found one. Wavenumbers are with the slab held still, so by the reduced mass the stretch of a bond to one of its atoms is too low, by up to about half where that atom is much the lighter. Reactants and products are each at their lowest found, and apart, from runs that aren't among those timed here. Atoms count as bonded within 1.22 times the sum of their covalent radii plus 0.1 Å, and hollows of different stacking aren't told apart.", "search": "The learned potential PET-MAD began 18 scans and 40 guesses with the bonds half made, and refined the lowest, which it also tried at 24 other places. Another learned potential climbed from 32 copies of the lowest tops. DFT tried 4 of the lowest paths, and a lower one may exist. Moves between sites and conformers are taken to be faster than the step. One calculator jumped between all these structures, which is the likely cause of any warning on its trajectory's energy.", "known_errors": ["Against 15 barriers of small molecules on Ru, Rh, Ir and NiAl, derived from measurements (three are those of functionals that match molecular beams, one of them RPBE), the mean absolute error was 0.41 eV (46% of the mean size) in rev-vdW-DF2, 0.50 (55%) in r²SCAN+rVV10, 0.35 (39%) in optB88-vdW and 0.16 (18%) in RPBE. On average rev-vdW-DF2 put the 7 from the gas 0.56 eV (77%) too low, the 5 splittings on the surface 0.29 eV (31%) too low and the 3 recombinations 0.28 eV (22%) too high. In rev-vdW-DF2, 29 differences between them of over 0.2 eV (0.87 on average) were 58% off, and 86% had the right sign. So rev-vdW-DF2 missed our pass mark (0.2 eV and 25%, with differences under 50% off and 85% right in sign). RPBE met it. Trends between faces are barely tested. No measured case had a halogen, a precursor or a large ligand, or was on Mo or a silicide.", "In all 26 whole reactions that were checked against tabulated enthalpies (of metal halides, carbonyls and RuO₄), all four methods put the way from the gaseous precursor to the film too far uphill, by a mean 1.6 to 1.9 eV a molecule (47% to 57% of the mean size). Their spread doesn't show this error, and how it's shared among the steps is unknown.", "A random 162 steps were searched again on PET-MAD alone, about three times as hard and from another seed. In rev-vdW-DF2 its top was over 0.1 eV lower (about 14% of a typical barrier) in 24, and that much higher in 11. Only 10 of the lower ones were converged saddles that lead to the products, and those were at most 0.5 eV lower.", "As a test of the program alone, VASP made r²SCAN+rVV10 single points on the same structures for 1099 steps of smaller fragments without spin. Its barriers differed from our DFT code's by a mean 0.004 eV (0.6% of their mean size), and by at most 0.03."], "outcome": "The top is a saddle that was converged on DFT's forces, with a negative curvature along its mode. DFT relaxations from its two sides gave the structures before and after it. Those could stop at 0.05 eV/Å, so either may be a shelf and no true minimum.", "top_above_the_reactants_eV": {"rev-vdW-DF2": 0.36, "r²SCAN+rVV10": 0.44, "optB88-vdW": 0.37, "RPBE": 0.32, "range": "0.12 eV, 32% of their mean size (0.08 eV without RPBE)"}, "reaction_energy_eV": {"rev-vdW-DF2": -0.09, "r²SCAN+rVV10": -0.05, "optB88-vdW": -0.12, "RPBE": -0.23, "range": "0.18 eV, 147% of their mean size (0.07 eV without RPBE)", "signs": "agree"}, "rates": {"about": "By transition-state theory, at kT/h over the highest in free energy of the top and the two sides, with no tunnelling, diffusion or count of equivalent paths. Where two fragments meet, a constant is per site, and is to be multiplied by both coverages. The adsorbate's atoms vibrate harmonically on a rigid slab, with imaginary modes and those under 50 cm⁻¹ raised to that, which understates the entropy of what is loosely bound.", "°C": [200, 300, 400], "forward": {"rev-vdW-DF2_zero_point_change_to_the_top_eV": -0.07, "rev-vdW-DF2_prefactor_over_the_top_at_300_°C_per_s": "1.4e+13", "log10_rate_constant_per_s": {"rev-vdW-DF2": [9.9, 10.5, 11.0], "r²SCAN+rVV10": [9.1, 9.8, 10.4], "optB88-vdW": [9.8, 10.5, 10.9], "RPBE": [10.4, 10.9, 11.3], "range": [1.3, 1.1, 0.9], "range_without_RPBE": [0.8, 0.7, 0.6]}}, "backward": {"rev-vdW-DF2_zero_point_change_to_the_top_eV": -0.03, "rev-vdW-DF2_prefactor_over_the_top_at_300_°C_per_s": "3.5e+12", "log10_rate_constant_per_s": {"rev-vdW-DF2": [7.9, 8.8, 9.3], "r²SCAN+rVV10": [7.5, 8.4, 9.0], "optB88-vdW": [7.6, 8.5, 9.1], "RPBE": [6.9, 7.9, 8.6], "range": [1.0, 0.9, 0.7], "range_without_RPBE": [0.4, 0.4, 0.3]}}}, "in_rev-vdW-DF2": {"apart": {"AlH2(N(CH3)3)*": "Al to 4 Al and 1 Ni; H to 1 Al (×2)", "AlH(N(CH3)3)*": "Al to 4 Al; H to 1 Al", "H*": "H to 1 Al"}, "along_the_path": {"before": {"eV_against_the_top_on_the_structures_mesh": -0.36, "parting_Al1–H15_Å": 1.82, "bonded": "Al to 4 Al and 1 Ni; H to 1 Al (×2)"}, "top": {"eV_against_the_top_on_the_structures_mesh": 0.0, "parting_Al1–H15_Å": 2.82, "bonded": "Al to 4 Al and 1 Ni; H to 1 Al (×2)"}, "after": {"eV_against_the_top_on_the_structures_mesh": -0.3, "parting_Al1–H15_Å": 4.3, "bonded": "Al to 4 Al; H to 1 Al (×2)"}}, "at_the_top": {"bonds_to_the_slab_Å": {"Al1–Al(s)": [2.54, 2.65, 2.71, 2.83], "Al1–Ni(s)": [2.82], "H15–Al(s)": [1.7], "H16–Al(s)": [1.78]}, "own_bonds_Å": {"Al1–N6": 2.09, "C2–N6": 1.49, "N6–C7": 1.49, "N6–C11": 1.48, "Al1–H16": 1.75}, "bader_charge_e": -0.94, "bader_charges_e": {"Al1": 0.72, "C2": 0.28, "N6": -1.13, "C7": 0.28, "C11": 0.28}, "work_function_eV": {"clean": 3.87, "with_it": 2.71}, "d_band_centre_of_the_bonded_atoms_when_clean_eV": -2.25, "largest_move_of_a_slab_atom_Å": 0.35, "wavenumbers_cm-1": "424i 48 56 63 114 144 173 230 243 267 292 299 335 411 414 486 577 591 794 979 982 1035 1078 1081 1208 1216 1226 1231 1251 1387 1390 1400 1420 1427 1428 1432 1448 1450 1459 2915 2920 2926 3002 3008 3010 3035 3038 3044", "structure_Å": "Al1 0.00 0.00 1.64; C2 -0.51 -1.97 3.81; H3 -0.69 -2.20 4.87; H4 0.44 -2.40 3.49; H5 -1.32 -2.39 3.19; N6 -0.48 -0.49 3.62; C7 0.59 0.09 4.45; H8 1.56 -0.34 4.16; H9 0.63 1.18 4.29; H10 0.40 -0.11 5.52; C11 -1.79 0.08 4.00; H12 -2.00 -0.15 5.06; H13 -1.77 1.17 3.85; H14 -2.58 -0.34 3.36; H15 -2.13 1.84 1.56; H16 1.37 -1.08 1.72; Ni(s) -0.21 -0.11 -1.17; Al(s) -1.40 -1.86 0.03; Al(s) 1.37 -1.57 0.01; Al(s) -2.08 0.89 0.15; Al(s) 0.89 1.82 0.11"}}, "run_times": ["a search for a fragment's poses with the learned potential PET-MAD (106 atoms): 997 s on 16 vCPUs (Intel Xeon).", "a search for a step's saddles with the learned potential PET-MAD (106 atoms): 1,752 s on 16 vCPUs (Intel Xeon).", "rev-vdW-DF2 search for a saddle and its ends in our DFT code, with the learned potential PET-MAD choosing the steps, 2 runs (106 atoms): 447 to 1,460 s each on 16 vCPUs (AMD EPYC, Intel Xeon).", "rev-vdW-DF2 relaxation of a slab in our DFT code (90 atoms): 31 s on 16 vCPUs (AMD EPYC).", "rev-vdW-DF2 single point on a slab in our DFT code, with a search for lower electronic states, 3 runs (90 to 106 atoms): 22 to 587 s each on 16 vCPUs (AMD EPYC, Intel Xeon).", "r²SCAN+rVV10 single point on a slab in our DFT code, with a search for lower electronic states, 2 runs (90 to 106 atoms): 209 to 346 s each on 16 vCPUs (Intel Xeon).", "optB88-vdW single point on a slab in our DFT code, with a search for lower electronic states, 2 runs (90 to 106 atoms): 120 to 123 s each on 16 vCPUs (Intel Xeon).", "RPBE single point on a slab in our DFT code, with a search for lower electronic states, 2 runs (90 to 106 atoms): 57 to 205 s each on 16 vCPUs (Intel Xeon).", "searches for saddles and their ends with a learned potential, and not DFT (106 atoms): 17 s on one shared H100.", "rev-vdW-DF2 force constants of an adsorbate by finite differences in our DFT code, 3 runs (106 atoms): 352 to 491 s each on 16 vCPUs (AMD EPYC)."]}